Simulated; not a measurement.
{"formula": "Hg2Ni2SF6", "space_group": "Fd-3m", "property": "lattice thermal conductivity", "of": {"temperature_K": 300}, "method": {"name": "harmonic phonons by finite displacements in r²SCAN+U", "program": "Our DFT code for the forces and phonopy 4.13 for the interpolation, with our own scripts for the force constants and sums", "known_error": "In our tests of r²SCAN, 11 of 136 crystals with a measured structure had an imaginary mode, and in 7 crystals whose lowest mode was at 20i to 73i cm⁻¹, VASP's lay within 9 cm⁻¹ of it."}, "notes": ["Its magnetic state has less symmetry than its space group, as has any distortion that comes with it, which can split modes, and where it makes two kinds of one named point, the softer is listed.", "The values leave out spin–orbit coupling.", "The remaining notes are on the crystal's structure and ground state.", "In our tests on five chlorides and bromides, the gap in r²SCAN with a U was up to 1.5 eV too narrow. We have tested no fluoride, whose gap may be several eV too narrow.", "r²SCAN+U can choose the wrong magnetic order, or give one to a crystal that really has none."], "caution": "Some of these results are doubtful; see the notes after them.", "structure": {"origin_choice": 2, "cell": {"a": 10.731}, "sites": [["Hg", "16c", 0, 0, 0], ["Ni", "16d", 0.5, 0.5, 0.5], ["S", "8a", 0.125, 0.125, 0.125], ["F", "48f", 0.4309, 0.125, 0.125]], "relaxed_in": "r²SCAN+U (U = 2.4 eV on Ni)", "starting_structure": "a calculated one from the Materials Project"}, "values": {"conductivity_W_per_m_K": null}, "ground_state": {"method": "r²SCAN+U", "program": "our DFT code", "energy_above_hull_meV_per_atom": 0, "magnetic_order": "antiferromagnetic"}, "notes_on_the_results": {"notes": ["No conductivity was calculated, since the Boltzmann equation needs every phonon to be real.", "There are imaginary modes at 2 of the 4 wavevectors that were calculated. The lowest calculated mode is 23i cm⁻¹ at Γ. It has 100% of its kinetic energy on Hg. Hg moves furthest. So the crystal would probably distort at 0 K, unless zero-point motion prevents it. Heat can make such a structure stable, which harmonic phonons can't show."]}, "run_times": {"this_property": ["Our DFT code, r²SCAN+U single point (22 atoms, 4×4×4 k-mesh, spin-polarised): 56 s on 4 vCPUs (AMD EPYC).", "Our DFT code, r²SCAN+U single point, 49 runs (spin-polarised): from 29 s (22 atoms, 4×4×4 k-mesh) to 2.2 min (44 atoms, 32 k-points) on 16 vCPUs, summing to 52 min.", "Our DFT code, PBEsol+U single point (22 atoms, 3×3×3 k-mesh, spin-polarised): 13 s on 4 vCPUs (AMD EPYC).", "Our DFT code, PBEsol+U single point (22 atoms, 5×5×5 k-mesh, spin-polarised): 15 s on 16 vCPUs (AMD EPYC).", "Our DFT code, PBEsol+U relaxation (22 atoms, 3×3×3 k-mesh, spin-polarised, 6 steps): 12 s on 16 vCPUs (AMD EPYC).", "Our DFT code, PBEsol+U single point with band energies, 2 runs (22 atoms, 5×5×5 k-mesh, spin-polarised): 16 s (bands at 4 k-points) and 21 s (bands at 63 k-points) on 16 vCPUs (AMD EPYC).", "Our DFT code, PBEsol+U DFPT permittivity and Born charges with their ground state (22 atoms, 75 k-points, further k-points of its own for the field's response, spin-polarised): 2.3 min on 16 vCPUs (AMD EPYC).", "phonopy, phonon spectrum and thermal properties from given force constants (22 atoms): 17 s on 4 vCPUs (Intel Xeon).", "phonopy, phonon density of states from given force constants (22 atoms): 8 s on 4 vCPUs (Intel Xeon).", "Together these used 15 vCPU-hours."]}}